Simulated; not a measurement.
{"material": "amorphous SiO₂/largely crystalline HfO₂ with an oxide layer of 50% La and 50% Sm", "family": "dipole layers between amorphous silica and largely crystalline hafnia", "design": {"dopant": "La", "codopant": "Sm", "share": 50}, "added_cations_1e14_per_cm2": {"La": 3.63, "Sm": 3.63}, "method": "Learned potentials made this structure. NEP89 quenched the two films, and PET-MAD relaxed them, and then, with every mass set to 25 u, melted the middle of the stack at 5000 K, held it at 3200 K for 4.5 ps, cooled it to 1400 K in 9 ps and then to 100 K, and relaxed it. r²SCAN in our DFT code at 500 eV (PAW, Γ point, dipole correction) then relaxed it for up to 12 steps, towards 0.12 eV/Å. Atoms tagged 0 stayed where the potentials put them, and those tagged 2 moved as one body. The undoped stacks' and crystalline oxides' values were calculated beforehand in our DFT code, with the same PAW files. A threshold shift is the vacuum step of a blank, which is the same stack with a layer of HfO₂, less this stack's. The learned potential is poor for open 4f shells, so it melted Y in place of Sm, and only the DFT relaxation tells the two apart. There Sm is trivalent, with its 4f electrons held in the core, so their levels are left out of the gap.", "check_against_measurements": "This method missed its check: for six elements, differences between mean shifts were 0.32 V off, where 0.25 was allowed and predicting no change gives 0.44. That supports a large change's direction, and not its size. The other quantities are unchecked. No measured shift was compared for Sm.", "limits": "There is no silicon channel, gate metal or fixed charge, and the layer was put at the interface by hand. The potentials have no explicit long-range electrostatics. PET-MAD's energies favour large dipoles more than r²SCAN's do, so it probably exaggerates differences between layers. The slab's free faces can set its gap. The melt's height is fixed by an assumed volume for each oxide, which the added thickness mostly repeats.", "note": "This is one small glass. Its step scatters from glass to glass by 0.6 to 1.2 V, depending on the layer, so only the mean of many is a prediction. A state's shares are as our DFT code divides it among the atoms, and another division would give other shares.", "caution": "Some of these results are doubtful; see the notes after them.", "zero_of_the_shifts": "The blank only adds HfO₂ to HfO₂, which should shift nothing, yet its vacuum step lies 0.26 ± 0.05 V from that of the stack with no layer, for an unknown cause. So the zero of these shifts is unsure by about that much, and those from the blank were mostly more negative than the measured ones.", "threshold_shift_of_all_cells_V": {"mean": -0.546, "standard_error": 0.072, "cells": 128, "mean_from_the_stack_with_no_layer": -0.282}, "r2SCAN": {"vacuum_step_hafnia_less_silica_eV": -1.67, "slab_gap_eV": 4.146, "highest_filled_state_shares": {"O": 0.95, "Si": 0.04, "Hf": 0.0, "Sm": 0.01, "La": 0.0}, "lowest_empty_state_shares": {"O": 0.4, "Si": 0.0, "Hf": 0.59, "Sm": 0.01, "La": 0.0}, "threshold_shift_V": 0.145, "largest_force_left_eV_per_angstrom": 0.115, "dopants": {"La": {"effective_coordination_number": 5.99, "oxygen_bond_angstrom": 2.446, "share_of_its_oxygens_on_Si": 0.32, "share_of_its_oxygens_on_Hf": 0.79}, "Sm": {"effective_coordination_number": 5.31, "oxygen_bond_angstrom": 2.32, "share_of_its_oxygens_on_Si": 0.5, "share_of_its_oxygens_on_Hf": 0.55}}, "Si_O_Si_bridges": 42, "oxygens_on_one_Si": 12, "O_O_bonds": 0}, "structure_from_the_learned_potentials": {"cell_angstrom": [10.5, 10.5, 29.0], "elements": "O Si Si O O O Si O O O O Si O Si Si O Si Si O O O Si Si O O O O O O O O O Si O O O Si Si O O O Si O O O O Si O Si O Si O O O O Si O O Si Si O O Si Si O O Si O Si O O O Hf O O Hf O O Hf O O O Hf Hf Hf O O Hf O O Hf O O Hf O O O Hf O O O O O O Hf Hf O O O O O O O O O O O Hf Hf O O O O O O Hf Hf O O Hf O O Hf Hf Hf O O O O Hf O Hf Hf Hf O Sm O O O O Sm O O Sm La O La La O O O O Sm La", "tags": "11011110011110101111101110110111100101000000001100000110011111001001000012212211222112212211122211111112211121121222122111212212221122222111122111111111111111111111", "positions_angstrom": [[1.319, 2.369, 9.523], [1.615, 7.907, 9.209], [0.545, 3.571, 8.675], [0.884, 0.485, 11.703], [0.092, 4.531, 9.921], [3.314, 7.218, 15.48], [4.324, 0.878, 11.794], [4.433, 6.752, 5.088], [5.133, 9.379, 5.584], [8.894, 9.634, 10.618], [4.844, 5.49, 9.313], [7.801, 5.556, 10.622], [1.821, 3.62, 14.45], [8.955, 9.348, 6.725], [8.005, 8.044, 13.77], [5.259, 4.156, 5.144], [10.283, 4.407, 11.506], [0.662, 4.748, 14.192], [7.788, 3.699, 16.48], [4.616, 0.777, 10.186], [3.404, 2.046, 12.434], [8.358, 6.497, 7.978], [3.212, 8.534, 11.91], [8.18, 9.34, 14.819], [5.758, 0.993, 12.528], [4.256, 7.725, 7.525], [8.653, 6.401, 9.55], [6.779, 6.614, 11.258], [6.817, 6.023, 7.902], [4.559, 7.682, 11.798], [1.147, 6.119, 14.915], [0.639, 5.199, 12.606], [5.786, 0.021, 9.333], [9.848, 2.943, 7.701], [9.446, 10.3, 7.939], [6.895, 8.737, 12.684], [4.066, 5.213, 5.522], [0.432, 1.706, 10.748], [5.896, 3.523, 7.554], [5.955, 1.586, 5.629], [10.474, 4.151, 5.411], [6.244, 3.152, 6.008], [1.408, 8.662, 7.762], [2.59, 8.597, 5.521], [10.284, 9.016, 5.799], [8.441, 7.936, 7.298], [6.096, 8.07, 11.408], [9.519, 1.509, 10.016], [6.064, 0.06, 6.242], [7.864, 3.404, 5.822], [1.165, 8.214, 6.228], [2.559, 4.74, 5.074], [1.379, 4.453, 7.578], [7.244, 0.704, 9.361], [2.164, 7.901, 13.014], [1.242, 4.994, 6.026], [0.971, 6.608, 6.057], [2.497, 6.566, 9.072], [1.951, 7.546, 14.681], [8.782, 0.188, 9.424], [5.969, 9.036, 10.08], [7.058, 4.306, 9.875], [9.262, 3.897, 6.486], [3.867, 6.323, 8.315], [2.399, 8.711, 10.486], [5.434, 0.229, 7.742], [4.122, 8.143, 5.927], [0.226, 7.614, 9.857], [6.134, 4.733, 8.616], [9.126, 5.378, 7.128], [7.634, 10.082, 6.085], [3.843, 5.244, 7.121], [6.947, 9.819, 16.52], [5.534, 7.88, 22.109], [5.533, 0.104, 21.915], [3.545, 0.74, 17.17], [9.034, 7.88, 22.107], [7.286, 5.394, 23.87], [7.335, 4.696, 14.781], [0.31, 4.407, 20.092], [9.036, 0.103, 21.916], [0.283, 2.953, 23.92], [9.034, 4.101, 23.497], [8.791, 4.756, 19.796], [9.527, 2.701, 16.389], [3.783, 5.394, 23.87], [9.032, 2.629, 22.107], [9.011, 7.882, 19.146], [3.783, 8.202, 23.922], [7.284, 2.952, 23.926], [8.951, 0.647, 19.494], [0.307, 1.305, 20.257], [5.301, 8.214, 19.143], [9.035, 9.35, 23.499], [0.284, 8.202, 23.922], [0.285, 0.145, 23.873], [6.585, 0.918, 15.327], [0.959, 2.872, 18.967], [10.137, 1.225, 15.094], [5.414, 4.54, 15.124], [7.751, 9.462, 19.687], [7.501, 6.757, 20.28], [10.307, 9.555, 18.838], [0.283, 5.395, 23.87], [2.035, 4.1, 23.497], [1.867, 5.81, 19.724], [5.439, 8.688, 16.251], [1.095, 8.778, 15.235], [7.284, 0.143, 23.873], [9.193, 2.854, 18.761], [6.76, 4.386, 19.553], [9.036, 5.354, 21.913], [3.713, 6.461, 20.347], [2.035, 0.103, 21.916], [5.535, 5.354, 21.914], [5.535, 2.629, 22.11], [2.313, 6.56, 17.939], [5.535, 4.101, 23.497], [7.284, 6.765, 22.397], [5.651, 0.333, 17.926], [9.101, 5.999, 18.396], [4.953, 5.886, 17.827], [2.035, 2.629, 22.108], [1.84, 1.174, 18.106], [3.784, 2.953, 23.923], [3.784, 1.514, 22.398], [5.693, 10.093, 19.84], [7.285, 8.202, 23.924], [2.033, 5.354, 21.914], [2.034, 9.35, 23.498], [0.288, 7.098, 20.233], [4.327, 2.616, 17.009], [0.283, 6.764, 22.396], [5.535, 9.351, 23.499], [0.283, 1.514, 22.397], [2.034, 7.881, 22.106], [3.784, 0.144, 23.874], [3.068, 0.888, 15.272], [8.458, 8.514, 17.274], [4.075, 7.738, 17.345], [0.7, 3.453, 17.067], [7.283, 1.515, 22.399], [3.784, 6.765, 22.396], [5.61, 6.146, 19.673], [7.228, 3.085, 13.659], [1.885, 10.082, 19.716], [3.569, 10.032, 12.37], [2.589, 4.037, 18.944], [7.128, 1.355, 20.165], [3.902, 0.59, 20.053], [1.612, 1.51, 13.758], [9.731, 4.184, 14.768], [7.503, 6.662, 14.398], [0.085, 8.769, 11.583], [7.842, 0.879, 13.331], [8.634, 0.819, 17.401], [3.027, 4.697, 16.61], [6.397, 2.703, 18.086], [8.749, 4.878, 11.738], [9.42, 7.903, 13.069], [0.102, 2.838, 11.925], [3.039, 9.363, 17.908], [10.115, 9.715, 16.416], [4.938, 2.435, 14.408]]}, "structure_after_r2SCAN": {"cell_angstrom": [10.5, 10.5, 29.0], "elements": "O Si Si O O O Si O O O O Si O Si Si O Si Si O O O Si Si O O O O O O O O O Si O O O Si Si O O O Si O O O O Si O Si O Si O O O O Si O O Si Si O O Si Si O O Si O Si O O O Hf O O Hf O O Hf O O O Hf Hf Hf O O Hf O O Hf O O Hf O O O Hf O O O O O O Hf Hf O O O O O O O O O O O Hf Hf O O O O O O Hf Hf O O Hf O O Hf Hf Hf O O O O Hf O Hf Hf Hf O Sm O O O O Sm O O Sm La O La La O O O O Sm La", "tags": "11011110011110101111101110110111100101000000001100000110011111001001000012212211222112212211122211111112211121121222122111212212221122222111122111111111111111111111", "positions_angstrom": [[1.34, 2.419, 9.534], [1.669, 7.973, 9.222], [0.545, 3.571, 8.675], [0.892, 0.676, 11.756], [0.081, 4.615, 9.822], [3.399, 7.927, 15.242], [4.429, 1.205, 11.692], [4.433, 6.752, 5.088], [5.133, 9.379, 5.584], [8.888, 9.693, 10.547], [4.844, 5.482, 9.308], [7.796, 5.688, 10.625], [1.998, 4.164, 14.278], [8.955, 9.348, 6.725], [7.896, 8.641, 13.744], [5.259, 4.156, 5.144], [10.354, 4.646, 11.409], [0.826, 5.262, 13.979], [7.864, 4.544, 16.23], [4.736, 1.015, 10.105], [3.433, 2.362, 12.228], [8.358, 6.497, 7.978], [3.317, 8.848, 11.703], [8.174, 10.096, 14.54], [5.833, 1.485, 12.437], [4.256, 7.725, 7.525], [8.66, 6.503, 9.541], [6.815, 6.775, 11.292], [6.817, 6.023, 7.902], [4.59, 7.878, 11.68], [1.275, 6.677, 14.672], [0.79, 5.544, 12.353], [5.847, 0.155, 9.296], [9.848, 2.943, 7.701], [9.446, 10.3, 7.939], [6.85, 9.083, 12.531], [4.066, 5.213, 5.522], [0.431, 1.844, 10.768], [5.896, 3.523, 7.554], [5.955, 1.586, 5.629], [10.474, 4.151, 5.411], [6.244, 3.152, 6.008], [1.408, 8.662, 7.762], [2.59, 8.597, 5.521], [10.284, 9.016, 5.799], [8.441, 7.936, 7.298], [6.136, 8.258, 11.336], [9.517, 1.595, 10.057], [6.064, 0.06, 6.242], [7.864, 3.404, 5.822], [1.165, 8.214, 6.228], [2.559, 4.74, 5.074], [1.379, 4.453, 7.578], [7.298, 0.853, 9.269], [2.244, 8.258, 12.793], [1.242, 4.994, 6.026], [0.971, 6.608, 6.057], [2.523, 6.604, 9.102], [2.022, 8.14, 14.444], [8.802, 0.269, 9.393], [6.019, 9.164, 9.974], [7.072, 4.399, 9.91], [9.262, 3.897, 6.486], [3.867, 6.323, 8.315], [2.53, 8.959, 10.276], [5.434, 0.229, 7.742], [4.122, 8.143, 5.927], [0.344, 7.647, 9.983], [6.134, 4.733, 8.616], [9.126, 5.378, 7.128], [7.634, 10.082, 6.085], [3.843, 5.244, 7.121], [6.962, 10.7, 16.258], [5.589, 8.975, 21.813], [5.588, 1.198, 21.62], [3.628, 1.553, 17.123], [9.088, 8.974, 21.812], [7.34, 6.489, 23.574], [7.197, 5.466, 14.598], [0.389, 5.35, 19.834], [9.091, 1.198, 21.62], [0.338, 4.048, 23.624], [9.088, 5.196, 23.201], [8.876, 5.655, 19.544], [9.592, 3.517, 16.192], [3.838, 6.489, 23.575], [9.086, 3.724, 21.812], [9.022, 8.825, 18.933], [3.838, 9.297, 23.626], [7.338, 4.047, 23.63], [8.992, 1.622, 19.24], [0.337, 2.27, 20.012], [5.411, 9.139, 18.813], [9.09, 10.445, 23.203], [0.339, 9.297, 23.626], [0.339, 1.24, 23.577], [6.729, 1.819, 15.113], [1.073, 3.766, 18.72], [10.155, 1.941, 14.944], [5.334, 5.214, 15.014], [7.807, 10.432, 19.514], [7.521, 7.77, 20.011], [10.281, 10.49, 18.576], [0.337, 6.49, 23.575], [2.089, 5.195, 23.201], [1.931, 6.737, 19.43], [5.375, 9.686, 15.975], [1.138, 9.434, 14.811], [7.338, 1.238, 23.577], [9.262, 3.786, 18.505], [6.837, 5.353, 19.307], [9.09, 6.449, 21.617], [3.748, 7.526, 20.046], [2.089, 1.198, 21.62], [5.589, 6.449, 21.618], [5.589, 3.724, 21.814], [2.336, 7.428, 17.64], [5.589, 5.196, 23.201], [7.338, 7.86, 22.101], [5.774, 1.23, 17.699], [9.216, 6.938, 18.202], [4.996, 6.76, 17.58], [2.089, 3.723, 21.812], [1.837, 2.006, 17.887], [3.839, 4.048, 23.627], [3.838, 2.609, 22.103], [5.782, 10.996, 19.589], [7.339, 9.297, 23.628], [2.088, 6.449, 21.618], [2.089, 10.445, 23.202], [0.424, 8.169, 19.954], [4.329, 3.428, 16.847], [0.338, 7.859, 22.1], [5.589, 10.445, 23.203], [0.337, 2.609, 22.102], [2.088, 8.975, 21.81], [3.838, 1.239, 23.578], [3.254, 1.511, 15.192], [8.412, 9.382, 17.078], [4.118, 8.598, 17.064], [0.778, 4.308, 16.839], [7.338, 2.609, 22.103], [3.838, 7.86, 22.1], [5.662, 7.098, 19.402], [7.082, 3.902, 13.388], [1.848, 10.768, 19.528], [3.736, 10.313, 12.213], [2.693, 4.935, 18.756], [7.179, 2.363, 19.896], [3.954, 1.422, 19.609], [1.675, 1.887, 13.685], [9.864, 4.766, 14.509], [7.229, 7.459, 14.604], [0.079, 8.91, 11.69], [7.959, 1.788, 13.118], [8.649, 1.718, 17.181], [3.14, 5.494, 16.352], [6.422, 3.648, 17.827], [8.83, 5.082, 11.705], [9.283, 8.099, 13.184], [0.111, 3.064, 11.885], [2.999, 10.136, 17.655], [10.193, 10.464, 16.184], [4.896, 3.088, 14.155]]}, "notes_on_the_results": {"known_limit": "Where our DFT code holds a lanthanide's 4f shell in the core, it uses pslibrary's PAW files with an added f projector. That projector was set by agreement with VASP, so a repeat in VASP isn't wholly independent. "}, "run_times": ["melt and quench of 2 cells with the learned potential PET-MAD, 64 runs (164 atoms): 2,513 to 6,662 s each on 4 vCPUs (AMD EPYC, Intel Xeon).", "r²SCAN relaxation in our DFT code, 128 runs (164 atoms): 166 to 1,082 s each on 16 vCPUs (AMD EPYC, Intel Xeon).", "HSE06 single point in our DFT code, 4 runs (164 atoms): 564 to 1,004 s each on 16 vCPUs (AMD EPYC, Intel Xeon)."]}